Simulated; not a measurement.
{"formula": "Sc4Pt5Al", "space_group": "P4/mmm", "property": "electric field gradients and quadrupole couplings", "method": {"name": "r²SCAN", "program": "dft", "known_error": "These runs use's own PAW data, which differ from the ground state's."}, "notes": ["The gradients are for atoms at rest. Vzz is the tensor's principal value of largest size. A coupling is the size of eQVzz/h, for the isotope's tabulated quadrupole moment Q (Stone, IAEA, INDC(NDS)-0833, 2021). A site's number counts its element's sites in the structure's order.", "Spin–orbit coupling is left out, which can move the gradients at and beside Pt. In our tests it moved some heavy elements' by next to nothing, and Bi's in Bi₂Se₃ by over half."], "caution": "Some of these results are doubtful; see the notes after them.", "values": {"sites": {"Sc1": {"Vzz_1e21_V_per_m2": -0.66, "asymmetry": 0.0, "isotope": "45Sc", "quadrupole_coupling_size_MHz": 3.49, "highest_NQR_line_MHz": 0.748}, "Sc2": {"Vzz_1e21_V_per_m2": 0.36, "asymmetry": 0.0, "isotope": "45Sc", "quadrupole_coupling_size_MHz": 1.94, "highest_NQR_line_MHz": 0.416}, "Pt1": {"Vzz_1e21_V_per_m2": 5.17, "asymmetry": 0.0, "Vzz_axis": "along c"}, "Pt2": {"Vzz_1e21_V_per_m2": 0.52, "asymmetry": 0.0, "Vzz_axis": "along c"}, "Pt3": {"Vzz_1e21_V_per_m2": -13.0, "asymmetry": 0.0, "Vzz_axis": "along c (towards a neighbouring Pt)"}, "Al": {"Vzz_1e21_V_per_m2": -0.57, "asymmetry": 0.0, "isotope": "27Al", "quadrupole_coupling_size_MHz": 2.03, "highest_NQR_line_MHz": 0.608}}}, "structure": {"cell": {"a": 3.246, "c": 16.192}, "sites": [["Sc", "2g", 0, 0, 0.1037], ["Sc", "2g", 0, 0, 0.3099], ["Pt", "1c", 0.5, 0.5, 0], ["Pt", "2h", 0.5, 0.5, 0.2092], ["Pt", "2h", 0.5, 0.5, 0.4122], ["Al", "1b", 0, 0, 0.5]], "relaxed_in": "r²SCAN", "starting_structure": "a calculated one from the Alexandria database"}, "ground_state": {"method": "r²SCAN", "program": "dft", "energy_above_hull_meV_per_atom": 53, "magnetic_order": "none"}, "notes_on_the_results": {"notes": ["At Pt2, a coarser mesh of k-points changes the gradient by 16%.", "By Löwdin's projections in the DFT code, Pt1's d orbitals hold 9.06 electrons, and dxy + dx²−y² − (dxz + dyz)/2 − dz² is −0.02, with z along the axis of Vzz; Pt2's d orbitals hold 9.04 electrons, and dxy + dx²−y² − (dxz + dyz)/2 − dz² is −0.01, with z along the axis of Vzz; Pt3's d orbitals hold 9.05 electrons, and dxy + dx²−y² − (dxz + dyz)/2 − dz² is +0.03, with z along the axis of Vzz. These counts move charge from anions to cations, so they compare only between sites with like neighbours, and to about 0.03 electron. A positive imbalance makes Vzz more positive, but uneven p orbitals, which aren't counted, often outweigh it.", "The gradient at Pt1, Pt2 and Pt3 is what is left of large parts that cancel.", "At Sc1, Sc2 and Al, a coarser mesh of k-points may change the gradient by up to a quarter, or by 0.04 × 10²¹ V/m² where it is small.", "We haven't compared a gradient at Pt1, Pt2 and Pt3 with measurement, so the known error doesn't cover it."]}, "run_times": {"this_property": ["r²SCAN single point with electric field gradients (10 atoms, 2,352 k-points): 57 s on 4 vCPUs (Intel Xeon).", "r²SCAN single point with electric field gradients on a coarser k-mesh as a check (10 atoms, 1,176 k-points): 97 s on 4 vCPUs (Intel Xeon).", "r²SCAN single point (10 atoms, 484 k-points): 23 s on 4 vCPUs (AMD EPYC).", "Together these used 12 vCPU-minutes."]}}